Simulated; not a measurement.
{"formula": "Sr5Nb4O15", "space_group": "P-3c1", "property": "core-level shift in X-ray photoemission", "of": {"line": "O 1s", "reference": "IrO₂, in space group 136"}, "method": {"name": "r²SCAN without spin–orbit coupling, with a core electron taken out of one atom in a supercell of 144 atoms, and the valence electrons relaxed (ΔSCF). Our own script subtracts the reference crystal's result", "program": "VASP 6.6.1, with our DFT code and pydefect 0.10.1 for a charged supercell's images", "known_error": "In our tests on 16 lines of oxides with a gap, 11 shifts were 0.4 to 1.5 eV above the measured ones, by 1.1 on average, and the others, which were Ti's and those of the narrow-gap Bi₂O₂Se, were up to 0.8 below them."}, "notes": ["The hole leaves the supercell charged. The screening part includes a correction of +0.20 eV for its periodic images, with the electrons' permittivity of 4.1 to 4.7 that our DFT code gives in r²SCAN.", "Counted from the valence band's top, as the known error's measurements of such crystals are too, a shift tells as much of that top as of the atom's charge. Counted from the Fermi level, as most spectra are, the line would lie higher by up to that top's real distance from the conduction band. The top is r²SCAN's, whose error differs between kinds of state, so a small shift between two crystals with unlike tops may be the functional's.", "The sites of O are numbered as the structure lists them, and a value without a site is the mean over its atoms.", "A positive shift is a higher binding energy than the reference's. The initial-state part is from the level's depth in the ground state, and the screening part is positive where the hole is screened less well than in the reference. Satellites, vibrations and surfaces are left out.", "The level's depth is from the crystal's own cell, and the screening part from two runs of the supercell with the same settings, with the hole and without. There the hole's atom is a species of its own, and the others may have softer PAW files.", "The reference was calculated at its measured structure.", "The remaining notes are on the crystal's structure and ground state.", "In a wide-gap oxide of Ti, V, Nb, Ta, Mo or W, the gap in r²SCAN is typically 0 to 15% below the measured edge of absorption, by our tests."], "values": {"binding_energy_from_the_valence_band_top_eV": 527.58, "binding_energy_shift_eV": -2.42, "initial_state_part_eV": -3.72, "screening_part_eV": 1.3, "binding_energy_from_the_valence_band_top_by_site_eV": {"O1": 527.61, "O2": 527.43, "O3": 527.72}, "binding_energy_shift_by_site_eV": {"O1": -2.39, "O2": -2.57, "O3": -2.28}, "initial_state_part_by_site_eV": {"O1": -3.67, "O2": -3.91, "O3": -3.56}, "screening_part_by_site_eV": {"O1": 1.29, "O2": 1.34, "O3": 1.28}, "counted_from": "the valence band's top", "reference_counted_from": "the Fermi level"}, "structure": {"cell": {"a": 5.671, "c": 22.955}, "sites": [["Sr", "2a", 0, 0, 0.25], ["Sr", "4d", "1/3", "2/3", 0.0297], ["Sr", "4d", "1/3", "2/3", 0.3584], ["Nb", "4c", 0, 0, 0.0906], ["Nb", "4d", "1/3", "2/3", 0.1972], ["O", "6f", 0.4571, 0, 0.25], ["O", "12g", 0.1025, 0.3322, 0.4444], ["O", "12g", 0.12, 0.3321, 0.6539]], "relaxed_in": "r²SCAN", "starting_structure": "a measured one from the Crystallography Open Database"}, "ground_state": {"method": "r²SCAN", "program": "our DFT code", "energy_above_hull_meV_per_atom": 0, "magnetic_order": "none"}, "run_times": {"this_property": ["Our DFT code, r²SCAN DFPT permittivity and Born charges with their ground state (48 atoms, 16 k-points, further k-points of its own for the field's response): 2.1 min on 16 vCPUs (AMD EPYC).", "pydefect, image-charge correction: 1 s on 4 vCPUs (Intel Xeon).", "Its runs, timed or not, include those on its reference."]}}